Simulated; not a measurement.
{"formula": "Ag3Cr2O8", "space_group": "Cmce", "property": "electric field gradients and quadrupole couplings", "method": {"name": "r²SCAN", "program": "dft", "known_error": "In our tests on 74 crystals, none a known magnet or with a U, 83 quadrupole couplings lay typically 10% from the measured ones, but small ones can be far off, and in four salts with nearly degenerate d orbitals Fe's Mössbauer splittings were mostly 1.6 to 3 times too large."}, "notes": ["The gradients are for atoms at rest. Vzz is the tensor's principal value of largest size. A coupling is the size of eQVzz/h, for the isotope's tabulated quadrupole moment Q (Stone, IAEA, INDC(NDS)-0833, 2021). A site's number counts its element's sites in the structure's order.", "The gradients are those of the magnetic state, whose order, uneven filling of the orbitals or slight distortion can give a site a gradient or an asymmetry that the structure's symmetry forbids. Where it makes a site's atoms differ, the largest is given. An NQR line leaves out the hyperfine field of that order, which would split it.", "The remaining notes are on the crystal's structure and ground state.", "Without a U, r²SCAN can turn an insulating oxide or halide with moments into a metal.", "r²SCAN can give a metal moments that are too large, or that the real one lacks, and can choose the wrong order."], "caution": "Some of these results are doubtful; see the notes after them.", "structure": {"cell": {"a": 6.709, "b": 12.321, "c": 8.462}, "sites": [["Ag", "4a", 0, 0, 0], ["Ag", "8e", 0.25, 0.1289, 0.25], ["Cr", "8f", 0, 0.1288, 0.614], ["O", "8f", 0, 0.0222, 0.7357], ["O", "8f", 0, 0.2423, 0.7163], ["O", "16g", 0.203, 0.1238, 0.5038]], "relaxed_in": "r²SCAN", "starting_structure": "a calculated one from the Alexandria database"}, "values": {"sites": {"Ag1": {"Vzz_1e21_V_per_m2": 5.77, "asymmetry": 1.0}, "Ag2": {"Vzz_1e21_V_per_m2": 4.32, "asymmetry": 0.14}, "Cr": {"Vzz_1e21_V_per_m2": -0.79, "asymmetry": 0.22, "isotope": "53Cr", "quadrupole_coupling_size_MHz": 2.87, "highest_NQR_line_MHz": 1.45}, "O1": {"Vzz_1e21_V_per_m2": 4.85, "asymmetry": 0.23, "Vzz_axis": "towards a neighbouring Cr", "isotope": "17O", "quadrupole_coupling_size_MHz": 3.0, "highest_NQR_line_MHz": 0.891}, "O2": {"Vzz_1e21_V_per_m2": 3.67, "asymmetry": 0.86, "Vzz_axis": "towards a neighbouring Cr", "isotope": "17O", "quadrupole_coupling_size_MHz": 2.27, "highest_NQR_line_MHz": 0.614}, "O3": {"Vzz_1e21_V_per_m2": 4.91, "asymmetry": 0.91, "Vzz_axis": "at 29° to its shortest bond (to Cr)", "isotope": "17O", "quadrupole_coupling_size_MHz": 3.04, "highest_NQR_line_MHz": 0.816}}}, "ground_state": {"method": "r²SCAN", "program": "dft", "energy_above_hull_meV_per_atom": 23, "magnetic_order": "ferromagnetic", "kind_of_order_is_decided_in_this_method": false}, "notes_on_the_results": {"notes": ["By Löwdin's projections, O1's p orbital along the axis of Vzz holds 1.53 electrons, and the two across it 1.66 each on average; O2's p orbital along the axis of Vzz holds 1.52 electrons, and the two across it 1.63 each on average; O3's p orbital along the axis of Vzz holds 1.51 electrons, and the two across it 1.63 each on average. These counts move charge from anions to cations, so they compare only between sites with like neighbours, and to about 0.03 electron. In our tests an imbalance of under 0.2 electron followed the gradient poorly.", "At Ag1, Ag2 and Cr, a coarser mesh of k-points may change the gradient by up to a quarter, or by 0.04 × 10²¹ V/m² where it is small.", "Where the asymmetry is near 1, Vzz's sign and axis say little.", "The remaining notes are on the crystal's structure and ground state.", "The magnetic order is undecided, since the lowest states are too close to rank with confidence.", "The ground state's Fermi level lies about 0.5 eV below a gap of about 1.2 eV, with 2 holes between them for every 26 atoms."]}, "run_times": {"this_property": ["r²SCAN single point with electric field gradients, 2 runs (26 atoms, spin-polarised): 39 s (144 k-points) and 62 s (320 k-points) on 16 vCPUs (AMD EPYC).", "r²SCAN single point (26 atoms, 240 k-points, spin-polarised): 71 s on 16 vCPUs (AMD EPYC).", "Together these used 46 vCPU-minutes."]}}